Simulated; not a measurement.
{"material": "amorphous Al₅₅Ge₄₀Si₅ oxide", "nominal_atomic_percent": {"Al": 20.18, "Ge": 14.68, "O": 63.3, "Si": 1.83}, "how_its_cells_were_made": "The learned potential PET-MAD-S 1.6 cooled 6 melts of about 99 atoms (starting temperature 3300 to 3700 K) at 72 to 81 K/ps, with its pressure corrected to DFT's, to 45% of their starting temperature, and then to 300 K in a few ps. VASP, in r²SCAN+rVV10 without spin, then relaxed each glass's atoms and volume at 0 K. Springs kept the hot anions from pairing. So fast a quench leaves more disorder than a real glass has, and the composition may really crystallise or unmix.", "cells": 6, "density": {"method": "The volume that VASP's r²SCAN+rVV10 gave after the learned potential's quench.", "known_error": "It was 4% from the measured density (root mean square) in 45 oxide glasses and dense films.", "g_per_cm3": 3.79}, "thermal_conductivity": {"method": "Calculated by the harmonic theory of Allen and Feldman, in r²SCAN+rVV10 without spin, by our plane-wave PAW DFT code. That relaxed each cell's atoms again at its volume, to 0.003 eV/Å, and found its force constants by perturbation theory, at 500 eV and Γ. They were interpolated to 4×4×4 wavevectors, with the long-ranged forces of the Born charges. A mode's diffusivity sums its couplings to the others by the heat flux, and we gave that sum's delta function a Gaussian's standard deviation of 1.4 to 1.5 meV, which is four spacings of the lower half of the modes. The modes have Bose–Einstein statistics, and the structure is frozen at every temperature. Anharmonicity, the long free paths of sound waves, any electrons' heat and a film's interfaces are left out.", "known_error": "It usually reads low, and it failed its check on films. For about 55 bulk oxide glasses at room temperature, it gave a median 0.8 of the measured value, and 0.65 to 1.1 for eight in ten. About a quarter of those were measured as diffusivities, which we multiplied by our own heat capacities. For 19 oxide and nitride films the median was 0.8 too, but that range was 0.5 to 1.6, and it predicted the changes between one laboratory's films no better than assuming none. In–Zn and In–Ga–Zn oxides read 0.45 to 0.75, and no oxide of Hf or Zr could be checked. Other temperatures are nearly unchecked, and the cold values can be much lower still, as Si₃N₄'s was at 100 K.", "numerical_tests": "In tests on three to fourteen oxide cells each, other k-points, a higher cutoff or HSE06 moved the value at 300 K by under 2%. Twice the atoms moved Al₂O₃'s by 2%, and SiO₂'s by −1 ± 8%. VASP's force constants, with our own sum, agreed within 3% in two cells.", "cautions": ["Some of these results are doubtful; see the notes after them."], "at_300_k_w_per_m_k": 0.988, "its_standard_error_over_the_cells": 0.04, "by_cell_at_300_k_w_per_m_k": {"1": 0.992, "2": 0.92, "3": 0.942, "4": 1.05, "5": 0.891, "6": 1.13}, "thermal_diffusivity_at_300_k_mm2_per_s": 0.42, "by_temperature_w_per_m_k": {"100 K": 0.449, "150 K": 0.653, "200 K": 0.801, "250 K": 0.909, "300 K": 0.988, "400 K": 1.09, "500 K": 1.15, "600 K": 1.19}, "notes_on_the_results": {"cautions": ["In cell 6, halving or doubling the Gaussian changes the value at 100 K by 15%."]}}, "minimum_thermal_conductivity": {"method": "Cahill and Pohl's formula, for comparison, with the speeds of sound from Voigt's averages of VASP's r²SCAN+rVV10 elastic constants. For those a learned potential proposed how the ions follow a strain.", "known_error": "For about 75 oxides and nitrides, the value at 300 K was a median 1.0 times the measured one, and 0.7 to 1.6 for eight in ten. Such cells' Young's moduli average about a fifth under the measured ones, so the speeds are probably a tenth low.", "longitudinal_and_transverse_speeds_km_per_s": [5.96, 3.35], "at_300_k_w_per_m_k": 1.1, "at_high_temperature_w_per_m_k": 1.3}, "thermodynamics": {"method": "Our harmonic sums over the same r²SCAN+rVV10 modes of our DFT code, at constant volume.", "known_error": "They weren't checked against measurements. They leave out anharmonicity, expansion, the glass transition and the configurational entropy.", "heat_capacity_j_per_g_k": {"100 K": 0.211, "150 K": 0.344, "200 K": 0.456, "250 K": 0.548, "300 K": 0.62, "400 K": 0.721, "500 K": 0.783, "600 K": 0.822}, "vibrational_entropy_at_300_k_j_per_k_and_mole_of_atoms": 15.2, "zero_point_energy_mev_per_atom": 86.8}, "vibrations": {"method": "Our sums over the same harmonic r²SCAN+rVV10 modes and Allen–Feldman diffusivities of our DFT code, with the cells pooled. A participation ratio is 1 where all atoms share a mode's energy equally.", "known_error": "They weren't checked against measurements. In four cells of various glasses, VASP's wavenumbers agreed within about 5 cm⁻¹ (root mean square). So small a cell describes the lowest band poorly, and overstates a localised mode's participation ratio.", "columns": ["per cent of the modes", "their mean diffusivity in mm²/s", "per cent of the conductivity at 300 K", "their mean participation ratio at Γ", "per cent of the infrared intensity at Γ, by the Born charges of every cell"], "by_wavenumber_per_cm": {"0 to 100": [4.6, 0.879, 14.3, 0.32, 0.5], "100 to 200": [13.3, 0.548, 24.8, 0.39, 2.3], "200 to 300": [15.7, 0.458, 22.8, 0.46, 6.8], "300 to 400": [13.5, 0.385, 14.9, 0.44, 9.7], "400 to 500": [10.8, 0.335, 9.1, 0.4, 10.4], "500 to 600": [10.4, 0.27, 5.9, 0.34, 13.6], "600 to 700": [10.2, 0.232, 4.0, 0.29, 18.2], "700 to 800": [7.3, 0.217, 2.2, 0.21, 14.8], "800 to 900": [6.5, 0.17, 1.2, 0.13, 10.1], "900 to 1000": [5.2, 0.152, 0.6, 0.09, 8.6], "1000 to 1100": [2.0, 0.103, 0.1, 0.05, 3.5], "1100 to 1200": [0.3, 0.037, 0.0, 0.02, 1.0], "1200 to 1300": [0.1, 0.049, 0.0, 0.02, 0.5]}}, "dielectric_response": {"method": "Perturbation theory in r²SCAN+rVV10 by our DFT code, on a shifted 2×2×2 mesh, with the ions' part from the harmonic modes at Γ. One soft mode can dominate that part in a cell, so these are medians over every cell.", "known_error": "These weren't themselves checked against measurements. In 356 oxide cells both constants were a median 2% above those of a method in VASP, whose static constant erred by about 25% against measured oxides. That one was 1.6 to 1.8 times too high for five of nine films with much La or Zr, and only 0.4 to 0.6 of the four highest measured constants, those of Nb₂O₅, SrTa₂O₆, LaLuO₃ and a bismuth borate.", "electronic_dielectric_constant": 2.93, "static_dielectric_constant": 9.06, "mean_born_charges_e": {"Al": 2.87, "Ge": 3.37, "O": -1.8, "Si": 3.25}}, "run_times": ["r²SCAN+rVV10 relaxation, perturbation theory with a field and Allen–Feldman sums in our DFT code, 6 runs (98 to 101 atoms): 358 to 478 s each on 16 vCPUs (AMD EPYC)."]}